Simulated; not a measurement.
{"formula": "MoS2", "space_group": "R3m", "property": "a dopant's or impurity's charge states, levels and formation energy", "of": {"defect": "interstitial Mn"}, "series": ["Guests between the atoms in MoS2 (R3m)", "Mn between the atoms in different crystals"], "results": {"r²SCAN+rVV10": {"method": {"name": "r²SCAN+rVV10 supercell at one k-point, searched from several starting structures in PBEsol, corrected for its size, and set against HSE06's band edges, with the energies of the states that are stable or nearly so from a larger supercell of 96 atoms at four k-points", "program": "VASP 6.6.1 for the supercells and the alignment of the band edges, and our DFT code for the host's permittivities, gap in HSE06 and competing phases, with our own scripts for the search, the relaxations and the size correction", "known_error": "As it's run here, against 10 measured levels of interstitials (all in Si or Ge), this method was 0.08 eV off on average, or 7% of the gap (18% at worst), where guessing mid-gap is 27% off. Any that it didn't find in the gap (2) count as at its edge. That passed our mark. The tests of the method as it's run here weren't blind: the calculation, and our rules for which values count, were refined after results on those cases had been seen, though nothing was fitted to them. Formation energies were checked only for 8 interstitial 3d metals in Si, and were 0.43 eV (16%) from measured ones on average, and mostly too low.", "formation_energies": "They are VASP's, all lowered by 0.04 eV, which is our DFT code's difference from it on single points at a charge of +2, each with its own elements. That is because VASP's PAW files here are lighter."}, "values": {"host_band_gap_in_HSE06_eV": 1.43, "stable_charges": [2, 1, 0, -1], "transition_levels": [{"charges": "+2/+1", "above_valence_band_eV": 0.84, "below_conduction_band_eV": 0.59}, {"charges": "+1/0", "above_valence_band_eV": 1.29, "below_conduction_band_eV": 0.14}, {"charges": "0/-1", "above_valence_band_eV": 1.42, "below_conduction_band_eV": 0.0}], "formation_energy_with_fermi_level_at_valence_band_top_eV": {"+2": 0.11, "+1": 0.95, "0": 2.24, "-1": 3.66, "-2": 5.46, "-3": 7.5}, "formation_energy_with_fermi_level_in_mid_gap_eV": 1.54, "growth_for_these_energies": {"favours_the_defect": "most", "chemical_potentials_from_elements_at_0_K_eV": {"Mn": -0.84}, "in_equilibrium_with": ["elemental Mo", "solid MnS from the Materials Project"]}, "unpaired_electrons": {"+2": 5, "+1": 4, "0": 3, "-1": 2}, "capture_of_a_carrier": {"check_of_the_relaxation_energy": {"method": "r²SCAN+rVV10 in VASP, on its own structures, corrected for each cell's size", "in_the_first_supercell_at_one_k_point_eV": 0.06, "in_96_atoms_with_four_k_points_eV": 0.03}, "charge_before": 1, "captures": "hole", "zero_phonon_line_eV": 0.84, "relaxation_energy_eV": 0.06, "mean_phonon_energy_meV": null, "huang_rhys_factor": null, "classical_barrier_to_nonradiative_capture_eV": null, "emission_peak_if_radiative_eV": 0.78, "emission_width_at_300_K_eV": 0.13}}, "bader_charges": {"method": "Bader's partition of r²SCAN+rVV10's density in our DFT code, on VASP's structures and spins, in units of e. They are usually much smaller than formal charges.", "by_the_cell's_charge": {"+2": {"guest": 1.31, "nearest_neighbours": [{"element": "S", "count": 6, "mean_charge": -0.78, "in_the_perfect_crystal": -0.66}]}, "+1": {"guest": 1.21, "nearest_neighbours": [{"element": "S", "count": 6, "mean_charge": -0.79, "in_the_perfect_crystal": -0.66}]}, "0": {"guest": 1.19, "nearest_neighbours": [{"element": "S", "count": 6, "mean_charge": -0.81, "in_the_perfect_crystal": -0.66}]}, "−1": {"guest": 0.95, "nearest_neighbours": [{"element": "Mo", "count": 1, "mean_charge": 1.17, "in_the_perfect_crystal": 1.33}, {"element": "S", "count": 4, "mean_charge": -0.84, "in_the_perfect_crystal": -0.66}]}}}, "second_code": {"method": "Our DFT code repeated the stable states in r²SCAN+rVV10 as single points on VASP's structures and spins, with its own PAW files and its own energies of the elements. It then searched each for a lower electronic state, with the spin free and the atoms held. The structures, the band edges, any change in a larger supercell and any hydrogen-like estimate are taken from the first calculation, so those aren't checked.", "levels_above_valence_band": {"(+2/+1)": {"VASP_eV": 0.84, "dft_eV": 0.84, "difference_as_percent_of_the_gap": 0.3}, "(+1/0)": {"VASP_eV": 1.29, "dft_eV": 1.29, "difference_as_percent_of_the_gap": 0.6}, "(0/−1)": {"VASP_eV": 1.42, "dft_eV": 1.39, "difference_as_percent_of_the_gap": -2.3}}, "formation_energy_from_the_elements_in_mid_gap": {"VASP_eV": 0.73, "dft_eV": 0.69, "difference_as_percent": -5.4}, "search_by_charge": {"+2": "It found no state more than 0.05 eV lower.", "+1": "It found no state more than 0.05 eV lower.", "0": "It found no state more than 0.05 eV lower.", "−1": "It found no state more than 0.05 eV lower."}}}, "HSE06": {"method": {"name": "HSE06 supercell at one k-point, with the atoms relaxed from where r²SCAN+rVV10 left them after a search in PBEsol, and corrected for its size, with r²SCAN+rVV10's changes of energy in a larger supercell of 96 atoms at four k-points", "program": "Our DFT code, after the semilocal runs in VASP 6.6.1, with our own scripts for the search, the relaxations and the size correction", "known_error": "As it's run here, against 9 measured levels of interstitials (all in Si or Ge), this method was 0.13 eV off on average, or 12% of the gap (28% at worst), where guessing mid-gap is 26% off. Any that it didn't find in the gap (2) count as at its edge. That missed our pass mark, since it lacked over a fifth of the levels. It gave no value for 1 more. The tests of the method as it's run here weren't blind: the calculation, and our rules for which values count, were refined after results on those cases had been seen, though nothing was fitted to them."}, "values": {"host_band_gap_eV": 1.3, "stable_charges": [2, 1, 0], "transition_levels": [{"charges": "+2/+1", "above_valence_band_eV": 0.89, "below_conduction_band_eV": 0.41, "doubt": "One of its states may have a widely spread carrier, so it is less sure"}, {"charges": "+1/0", "above_valence_band_eV": 1.18, "below_conduction_band_eV": 0.11, "doubt": "One of its states may have a widely spread carrier, so it is less sure"}]}}, "DD-RSH-CAM": {"method": {"name": "DD-RSH-CAM supercell at one k-point, with the atoms relaxed from where r²SCAN+rVV10 left them after a search in PBEsol, and corrected for its size, with r²SCAN+rVV10's changes of energy in a larger supercell of 96 atoms at four k-points", "program": "Our DFT code, after the semilocal runs in VASP 6.6.1, with our own scripts for the search, the relaxations and the size correction", "known_error": "As it's run here, against 9 measured levels of interstitials (all in Si or Ge), this method was 0.23 eV off on average, or 20% of the gap (54% at worst), and mostly too high, where guessing mid-gap is 26% off. Any that it didn't find in the gap (2) count as at its edge. That missed our pass mark, since it lacked over a fifth of the levels. It gave no value for 1 more. The tests of the method as it's run here weren't blind: the calculation, and our rules for which values count, were refined after results on those cases had been seen, though nothing was fitted to them."}, "values": {"host_band_gap_eV": 1.32, "stable_charges": [2, 1, 0], "transition_levels": [{"charges": "+2/+1", "above_valence_band_eV": 0.87, "below_conduction_band_eV": 0.45, "doubt": "One of its states may have a widely spread carrier, so it is less sure"}, {"charges": "+1/0", "above_valence_band_eV": 1.18, "below_conduction_band_eV": 0.15, "doubt": "One of its states may have a widely spread carrier, so it is less sure"}]}}}, "agreement": "The functionals r²SCAN+rVV10, HSE06 and DD-RSH-CAM agree that this defect can turn positive (a donor level), but not on whether it can also turn negative (an acceptor level): in r²SCAN+rVV10 it is stable at a charge of +2, +1, 0 and −1; in HSE06 and DD-RSH-CAM at +2, +1 and 0. A level counts here however deep it is, and needn't dope the crystal. Of the levels that can be compared, (+2/+1) differs most: r²SCAN+rVV10, HSE06 and DD-RSH-CAM put it 59%, 68% and 66% of the way up their gaps, and differ by 9% of the gap. These results aren't independent: the hybrids start from r²SCAN+rVV10's structures and spins, or from each other's, and try no other charge, and r²SCAN+rVV10 takes HSE06's band edges.", "formation_energy_from_the_elements_in_mid_gap": {"about": "The guest comes from its element at 0 K, and any atom that it replaces returns to its own, so no compound limits their chemical potentials. The Fermi level is in the middle of HSE06's gap, and each method has its own lowest charge there. The elements have r²SCAN's structures and magnetic orders in each method, but for weak moments and moves worth under 0.05 eV, and any change that r²SCAN found in a larger supercell is added in each. Unless it's noted otherwise, the r²SCAN and rev-vdW-DF2 values are VASP's, shifted by our DFT code's difference from it on single points in r²SCAN. The HSE06 value comes from the same code and supercells as its levels, with no dispersion forces. The rev-vdW-DF2 value comes from single points in VASP on r²SCAN's structures and spins, at each charge within 0.5 eV of the lowest in r²SCAN. HSE06's and rev-vdW-DF2's formation energies haven't been checked against measurements. The charge in mid-gap is +2 in r²SCAN+rVV10, +2 in HSE06, +1 in rev-vdW-DF2. HSE06's value rests on elemental Mn, and a hybrid is poorly suited to a magnetic metal.", "r²SCAN+rVV10": {"program": "VASP, shifted towards our DFT code", "charge": 2, "energy_eV": 0.69}, "HSE06": {"program": "our DFT code", "charge": 2, "energy_eV": 0.27, "by_charge_with_fermi_level_at_valence_band_top_eV": {"+2": -1.03, "+1": -0.15, "0": 1.04}}, "rev-vdW-DF2": {"program": "VASP, shifted towards our DFT code", "charge": 1, "energy_eV": 1.41}, "agreement": {"on_the_sign": "they agree", "spread_eV": 1.14, "spread_as_percent_of_the_mean_size": 144}}, "explaining_quantities": {"about": "These are for the first supercell, and the charges that came out stable, except those whose energy is only an estimate. Each functional relaxes from the last one's structure, and stops once it's predicted to gain under 8 meV more (16 in r²SCAN, after its first step), so distances may be a few hundredths of an Å off its own minimum, or still the last one's. One k-point can split bonds that should be equal, by as much as 6% for a soft centre in a narrow gap, and so a splitting of that size doesn't show a real distortion. A guest's move off its site may be false too. Orbitals are Kohn–Sham ones at the supercell's one k-point, which misses the band edges, and count from that functional's own valence-band top with no correction for the cell's charge, so they aren't transition levels. The nearest atoms needn't all be bonded.", "host_band_edges_on_r²SCAN+rVV10's_structure_with_the_mean_potentials_aligned": {"r²SCAN+rVV10": {"valence_band_top_eV": 0.0, "conduction_band_bottom_eV": 1.03}, "HSE06": {"valence_band_top_eV": -0.29, "conduction_band_bottom_eV": 1.14}}, "host_static_permittivity_in_r²SCAN_principal_values": [5.9, 14.9, 14.9], "r²SCAN+rVV10": {"moments_and_shares": "within VASP's atomic spheres", "by_charge": {"+2": {"nearest_atoms_Å": {"S": [2.41, 2.41, 2.41, 2.47, 2.47, 2.47]}, "largest_move_of_a_host_atom_Å": 0.07, "the_cell's_moment_μB": 5, "moment_on_the_guest_μB": 4.2, "highest_filled_orbital": {"eV": -0.54, "percent_on_the_guest": 4}, "lowest_empty_orbital": {"eV": 0.89, "percent_on_the_guest": 22}}, "+1": {"nearest_atoms_Å": {"S": [2.37, 2.38, 2.38, 2.48, 2.48, 2.49]}, "largest_move_of_a_host_atom_Å": 0.06, "the_cell's_moment_μB": 4, "moment_on_the_guest_μB": 3.98, "highest_filled_orbital": {"eV": 0.81, "percent_on_the_guest": 23}, "lowest_empty_orbital": {"eV": 0.94, "percent_on_the_guest": 12}}, "0": {"nearest_atoms_Å": {"S": [2.37, 2.38, 2.4, 2.45, 2.5, 2.5]}, "largest_move_of_a_host_atom_Å": 0.06, "the_cell's_moment_μB": 3, "moment_on_the_guest_μB": 3.96, "highest_filled_orbital": {"eV": 0.83, "percent_on_the_guest": 13}, "lowest_empty_orbital": {"eV": 0.99, "percent_on_the_guest": 4}}, "-1": {"nearest_atoms_Å": {"S": [2.19, 2.2, 2.23, 2.23], "Mo": [2.64]}, "largest_move_of_a_host_atom_Å": 0.17, "the_cell's_moment_μB": 2, "moment_on_the_guest_μB": 3.22, "highest_filled_orbital": {"eV": 0.84, "percent_on_the_guest": 20}, "lowest_empty_orbital": {"eV": 1.07, "percent_on_the_guest": 13}}}}, "HSE06": {"moments_and_shares": "Hirshfeld's and Voronoi's, in our DFT code", "by_charge": {"+2": {"nearest_atoms_Å": {"S": [2.44, 2.44, 2.44, 2.48, 2.48, 2.48]}, "largest_move_of_a_host_atom_Å": 0.07, "the_cell's_moment_μB": 5, "moment_on_the_guest_μB": 4.33, "highest_filled_orbital": {"eV": -0.62, "percent_on_the_guest": 1}, "lowest_empty_orbital": {"eV": 1.39, "percent_on_the_guest": 4}}, "+1": {"nearest_atoms_Å": {"S": [2.43, 2.43, 2.43, 2.49, 2.5, 2.5], "Mo": [3.01]}, "largest_move_of_a_host_atom_Å": 0.09, "the_cell's_moment_μB": 4, "moment_on_the_guest_μB": 4.31, "highest_filled_orbital": {"eV": 0.87, "percent_on_the_guest": 2}, "lowest_empty_orbital": {"eV": 1.44, "percent_on_the_guest": 5}}, "0": {"nearest_atoms_Å": {"S": [2.41, 2.42, 2.43, 2.48, 2.51, 2.51], "Mo": [3.01]}, "largest_move_of_a_host_atom_Å": 0.08, "the_cell's_moment_μB": 3, "moment_on_the_guest_μB": 4.27, "highest_filled_orbital": {"eV": 0.92, "percent_on_the_guest": 4}, "lowest_empty_orbital": {"eV": 1.48, "percent_on_the_guest": 4}}}}, "DD-RSH-CAM": {"moments_and_shares": "Hirshfeld's and Voronoi's, in our DFT code", "by_charge": {"+2": {"nearest_atoms_Å": {"S": [2.45, 2.45, 2.45, 2.49, 2.49, 2.49]}, "largest_move_of_a_host_atom_Å": 0.07, "the_cell's_moment_μB": 5, "moment_on_the_guest_μB": 4.47, "highest_filled_orbital": {"eV": -0.61, "percent_on_the_guest": 1}, "lowest_empty_orbital": {"eV": 1.39, "percent_on_the_guest": 4}}, "+1": {"nearest_atoms_Å": {"S": [2.45, 2.45, 2.45, 2.5, 2.5, 2.5], "Mo": [3.04]}, "largest_move_of_a_host_atom_Å": 0.09, "the_cell's_moment_μB": 4, "moment_on_the_guest_μB": 4.46, "highest_filled_orbital": {"eV": 0.82, "percent_on_the_guest": 2}, "lowest_empty_orbital": {"eV": 1.46, "percent_on_the_guest": 2}}, "0": {"nearest_atoms_Å": {"S": [2.43, 2.43, 2.45, 2.49, 2.51, 2.51], "Mo": [3.03]}, "largest_move_of_a_host_atom_Å": 0.08, "the_cell's_moment_μB": 3, "moment_on_the_guest_μB": 4.43, "highest_filled_orbital": {"eV": 0.88, "percent_on_the_guest": 2}, "lowest_empty_orbital": {"eV": 1.47, "percent_on_the_guest": 4}}}}}, "structure": {"host": {"relaxed_in": "r²SCAN+rVV10", "relaxed_by": "our DFT code", "cell": {"a": 3.175, "c": 18.585}, "sites": [["Mo", "3a", 0, 0, 0], ["S", "3a", 0, 0, 0.2497], ["S", "3a", 0, 0, 0.417]], "starting_structure": "a measured one from the Crystallography Open Database"}, "defect_in_r²SCAN+rVV10": {"supercell_vectors_Å": [[6.351, -3.667, -6.195], [0.0, 7.333, -6.195], [6.351, 3.667, 6.195]], "the_16_nearest_atoms_from_the_guest_by_charge_Å": {"+2": [["S", 0.0, 1.9, 1.49], ["S", -1.64, -0.95, 1.49], ["S", 1.64, -0.95, 1.49], ["S", -1.6, 0.92, -1.64], ["S", 1.6, 0.92, -1.64], ["S", 0.0, -1.85, -1.64], ["Mo", 0.0, 0.0, 3.03], ["Mo", -1.59, -0.92, -3.19], ["Mo", 0.0, 1.84, -3.19], ["Mo", 1.6, -0.92, -3.19], ["S", -3.18, 1.84, 1.46], ["S", 3.18, 1.84, 1.46], ["S", 0.0, -3.67, 1.47], ["S", 0.0, 3.66, -1.61], ["S", -3.17, -1.83, -1.61], ["S", 3.17, -1.83, -1.61]], "+1": [["S", 0.0, 1.87, 1.45], ["S", -1.64, -0.94, 1.44], ["S", 1.64, -0.95, 1.44], ["S", 0.0, -1.83, -1.68], ["S", 1.6, 0.9, -1.67], ["S", -1.6, 0.91, -1.67], ["Mo", 0.01, -0.02, 3.0], ["Mo", 0.0, 1.83, -3.23], ["Mo", -1.61, -0.93, -3.24], ["Mo", 1.61, -0.93, -3.24], ["S", -3.17, 1.83, 1.41], ["S", 3.17, 1.83, 1.41], ["S", 0.0, -3.67, 1.43], ["S", 3.17, -1.83, -1.64], ["S", -3.17, -1.83, -1.64], ["S", 0.0, 3.65, -1.65]], "0": [["S", 1.64, -0.91, 1.45], ["S", -1.65, -0.91, 1.45], ["S", 0.0, 1.92, 1.45], ["S", 0.0, -1.8, -1.67], ["S", 1.6, 0.95, -1.67], ["S", -1.6, 0.95, -1.67], ["Mo", 0.0, 0.01, 3.01], ["Mo", 1.62, -0.9, -3.23], ["Mo", -1.62, -0.9, -3.24], ["Mo", 0.0, 1.88, -3.22], ["S", 0.0, -3.64, 1.42], ["S", 3.17, 1.86, 1.41], ["S", -3.18, 1.86, 1.41], ["S", 3.16, -1.8, -1.63], ["S", -3.16, -1.8, -1.63], ["S", 0.0, 3.68, -1.62]], "-1": [["S", 0.01, 1.94, -1.01], ["S", 0.0, -0.06, 2.2], ["S", 1.7, -1.0, -1.04], ["S", -1.71, -1.02, -1.02], ["Mo", 0.0, -0.07, -2.64], ["S", -1.58, 2.68, 2.04], ["S", 1.58, 2.69, 2.05], ["S", 3.14, -0.03, 2.04], ["S", -3.14, -0.03, 2.04], ["S", 1.57, -2.77, 2.05], ["S", -1.57, -2.77, 2.05], ["S", -3.19, 1.8, -1.07], ["S", 3.2, 1.8, -1.07], ["S", 0.0, -3.7, -1.07], ["Mo", 1.62, 0.89, 3.66], ["Mo", -1.62, 0.89, 3.66]]}}}, "notes": {"on all the methods": ["Charges from +3 to −3 were calculated, in a supercell of 48 atoms whose images lie 9.6 Å apart. There, at one mean-value k-point, away from Γ, VASP relaxed 185 defect structures with PBEsol, and then, with r²SCAN+rVV10, the best at each charge that the defect held. A relaxation stops, often at its first step in the second functional, once it is predicted to gain under 4 meV more in the first or 8 meV in the second (16 after its first step), and that gain is counted. One that runs out of steps may have up to 50 meV left. The size correction (after Kumagai and Oba) uses a static permittivity of 5.9 to 14.9 by axis. That correction takes the crystal as uniform, and served for the search's comparisons of sites, structures and spins in PBEsol and r²SCAN+rVV10, and for relaxation energies. For the formation energies and levels it was then replaced, in each functional and supercell, by a like correction for a Gaussian charge in a stack of dielectric slabs, one for each layer, with 0.7 Å of vacuum between them and the same overall permittivities. That includes a dipole across the nearest gap between layers, whose size was matched to the far atoms' potentials. None of the tests against measurements used the slabs. Of the structures in PBEsol, 120 began from random places, at charges of +2, +1, 0, −1 and −2, and one of these came to no usable end. An earlier best structure at each such charge was also relaxed further in PBEsol, towards a tolerance of 0.2 meV. Where PBEsol left other forms near the best there, the lowest few were relaxed in r²SCAN+rVV10 too. Last, six in PBEsol began from the best structure of a nearby charge. That stage found no clearly lower state that is counted.", "Only its likeliest places and some random ones were calculated, so a lower one may have been missed.", "A guest that takes a host atom's site, and leaves that atom between the others, can count as this defect too, but the search often misses such forms. The values aren't compared with those of the two as separate defects, which may cost less.", "Only the nearest neighbours are listed, so longer bonds may be left out.", "Every value leaves out spin–orbit coupling, which in r²SCAN+rVV10 narrows the host's gap by 0.03 eV (3%).", "The host was relaxed with its symmetry kept. On a coarser k-mesh that both codes took, VASP's gap with the supercell's PAW files differs from our DFT code's in HSE06 by +0.014 eV (+1.0%), and in DD-RSH-CAM by +0.005 eV (+0.4%).", "DD-RSH-CAM's share of exact exchange comes from the electronic permittivity in r²SCAN, and wasn't made self-consistent. Fitted to the screening in the random-phase approximation on r²SCAN's bands, its inverse range is 1.39 Å⁻¹.", "The search can still miss a lower structure. In 91 settled defects of a random sample, twelve further random starting structures at each charge that they held lowered the least energy at some Fermi level by over 0.1 eV in 11, in r²SCAN's first supercell. The median of those falls was 0.4 eV (17% of the gap), and the largest 1.9 eV. Counting unstable charges too, 27 of 424 states fell by over 0.1 eV. This record's search had one more round than was tested there, and how often that still misses a structure wasn't measured.", "To scale any error here, 0.1 eV is 7% of this crystal's gap in HSE06. The tests and other runs of ours that the methods' notes cite mostly used earlier builds of the programs."], "on r²SCAN+rVV10": ["Aligned by the mean electrostatic potential, HSE06's valence-band top lies 0.29 eV below r²SCAN+rVV10's, and its conduction-band bottom 0.11 eV above r²SCAN+rVV10's, whose gap is 1.03 eV with the supercell's settings. Unless it is said below, a deep level stays put while those edges move, so its depth changes by that edge's shift.", "With r²SCAN+rVV10, VASP also relaxed the states that are stable or nearly so in a larger supercell, of 96 atoms whose images lie 12.7 Å apart, and corrected them likewise. That changed their energies by 0.00 eV at +2, +0.05 eV at +1, +0.16 eV at 0, −0.05 eV at −1 and +0.03 eV at −2. In that cell they and the perfect crystal were last relaxed with four k-points in place of one, which by itself changed their energies by up to 0.02 eV, except that a state with a trapped or a widely spread carrier kept one, and takes that change from a state without it. But at −2 the run with four can't be used, as it didn't finish, moved the far atoms too or brought one of the defect's levels into a band. So the energy there is less sure, and takes that change from the nearest charge that has its own. The results include those changes, while the structures and the relaxation that follows a capture are the first cell's. Any other charge takes the change of the nearest one that was repeated. Counting from the valence-band top, the first cell alone gave (+2/+1) at 0.79 eV; (+1/0) at 1.18 eV. A still larger cell might move (+1/0) and (0/−1) by up to as much again, either way.", "Where one more hole or electron leaves the structure and the other spins much as they were, the number of such carriers that are taken to move with their band edge grows by at most one, and beyond the stable charges it doesn't fall. ", "At a charge of 0 the electron has a wide orbital made of the band's own states, so that electron's energy is counted from the conduction-band bottom, and moves with it from r²SCAN to HSE06.", "At a charge of +2, with five unpaired electrons and 89% of the atoms' spin on one Mn, it has 6 S at 2.41 to 2.47 Å. At a charge of +1, with four unpaired electrons and 89% of the atoms' spin on one Mn, it has 6 S at 2.37 to 2.49 Å. At a charge of 0, with three unpaired electrons and 79% of the atoms' spin on one Mn, it has 6 S at 2.37 to 2.50 Å. At a charge of −1, with two unpaired electrons and 70% of the atoms' spin on one Mn, it has 4 S at 2.19 to 2.23 Å and 1 Mo at 2.64 Å.", "From its element at 0 K, whatever else that would form, it costs 0.84 eV less.", "At a charge of +1 the defect can capture a hole from the valence-band top, which frees 0.84 eV. The atoms then move, by 0.6 amu^½ Å in mass-weighted distance, and give 0.06 eV to phonons, so the emission peaks at 0.78 eV. They relax too little within the cell for the phonons' energy to be told from noise, but by a classical estimate the band is 0.13 eV wide at half its height at 300 K. As it came, that energy is 38 meV, for a Huang–Rhys factor of 1.5, which is only for information. The two states' parabolas cross 2.6 eV up, which is the classical barrier to capture without light. Any error in HSE06's gap passes into these energies. This isn't the light of a transition within Mn's own d or f shells, which wasn't calculated. With so little relaxation the barrier can't be told from noise either. In our tests of an earlier version of this method in GaN, emission peaks were 0.15 to 0.9 eV too low, or 4 to 26% of its gap.", "Each layer's mean position in its plane was held, since in a supercell one defect can make whole layers slide, as it couldn't in a large crystal. Where Mn has a partly filled d or f shell, its levels are less sure, since r²SCAN misplaces such a shell.", "No formation energy is given at a charge of +3, where the spin that lay lowest in PBEsol had some of its charge in a band, so that the one that was kept may be an excited state.", "The level (0/−1) lies so near the conduction-band bottom that the charge −1 may not be stable. The charge 0 is stable by only 0.07 eV, which is within this method's error, so it may not be stable at all.", "The chemical potentials rest on energies at 0 K in r²SCAN+rVV10, by our DFT code, of the elements, the host and any competing phases, each relaxed within its symmetry and searched for lower magnetic states in small cells. Those phases were picked from lists of known and predicted crystals by earlier calculations and learned potentials' estimates, so one may have been missed. Unmeasured cells that seem to be only the host with a little of the guest weren't counted."], "on HSE06": ["Our DFT code then relaxed the perfect cell and eight of the defect's structures in HSE06, on the same lattice but without dispersion forces. The perfect cell's atoms moved by up to 0.02 Å, which gained 0.12 eV, and the defect's structures were given the same moves beforehand. The valence-band top and the gap of 1.30 eV are HSE06's by our DFT code for the crystal's own cell, whose atoms were relaxed likewise, but on a k-mesh and with its symmetry kept. That narrowed the gap by 0.13 eV.", "A carrier is widely spread in the hybrid. Such an electron's level is less sure, and for interstitial 3d metals in Si has come out too shallow.", "At each structure's end our DFT code searched for a lower electronic state, with the net spin free. The atoms were held in that search, so it can miss a state that is lower only once they have moved. At a charge of −3 the state that counts is that search's, with opposed moments and no net spin, and lies 1.28 eV below the state with no net spin from which the search began, which is part of its gain on relaxing.", "With r²SCAN+rVV10, VASP also relaxed the states that are stable or nearly so in a larger supercell, of 96 atoms whose images lie 12.7 Å apart, and corrected them likewise. That changed their energies by 0.00 eV at +2, +0.05 eV at +1, +0.16 eV at 0, −0.05 eV at −1 and +0.03 eV at −2. In that cell they and the perfect crystal were last relaxed with four k-points in place of one, which by itself changed their energies by up to 0.02 eV, except that a state with a trapped or a widely spread carrier kept one, and takes that change from a state without it. But at −2 the run with four can't be used, as it didn't finish, moved the far atoms too or brought one of the defect's levels into a band. So the energy there is less sure, and takes that change from the nearest charge that has its own. HSE06 wasn't run in that cell, and its energies at those charges are given the same changes. A still larger cell might move a level by up to as much again, either way. Any other charge takes the change of the nearest one that was repeated.", "As the Fermi level rises through the gap, the defect's charge goes from +2 to +1, then 0. (+2/+1) lies 0.89 eV above the valence-band top and 0.41 eV below the conduction-band bottom. (+1/0) lies 1.18 eV above the valence-band top and 0.11 eV below the conduction-band bottom. No negative state was found to be stable in the gap (though the crossing (0/−1) lies only 0.46 eV inside the conduction band).", "Counting from the valence-band top, the study from r²SCAN+rVV10's energies, in HSE06's gap of 1.43 eV on r²SCAN's structure, has (+2/+1) at 0.84 eV; (+1/0) at 1.29 eV; (0/−1) at 1.42 eV.", "At a charge of +2, with five unpaired electrons and 87% of the atoms' spin on one Mn, it has 6 S at 2.44 to 2.48 Å. At a charge of +1, with four unpaired electrons and 75% of the atoms' spin on one Mn, it has 6 S at 2.43 to 2.50 Å. At a charge of 0, with three unpaired electrons and 69% of the atoms' spin on one Mn, it has 6 S at 2.41 to 2.51 Å.", "In HSE06 some of the charge is in a band at a charge of +3, so that state is left out.", "The defect's own relaxation in HSE06 gained 0.01 eV at +2, 0.08 eV at +1, 0.06 eV at 0, 0.03 eV at −1, 0.41 eV at −2 and 1.30 eV at −3. At a charge of +1 and 0 a carrier has a wide orbital, which in so small a cell gains up to 0.15 eV too much by exchange with itself, so it may be bound that much less.", "The following capture's numbers are only for information, and aren't settled, since a carrier has a wide orbital, which so small a cell confines. At a charge of +1 the defect can capture a hole from the valence-band top, which frees 0.89 eV. The atoms then move, by 0.7 amu^½ Å in mass-weighted distance, and give 0.05 eV to phonons, so the emission peaks at 0.84 eV. They relax too little within the cell for the phonons' energy to be told from noise, but by a classical estimate the band is 0.12 eV wide at half its height at 300 K. As it came, that energy is 33 meV, for a Huang–Rhys factor of 1.5, which is only for information. The two states' parabolas cross 3.6 eV up, which is the classical barrier to capture without light. Any error in HSE06's gap passes into these energies.", "Each layer's mean position in its plane was held, since in a supercell one defect can make whole layers slide, as it couldn't in a large crystal. Where Mn has a partly filled d or f shell, its levels are less sure, since its starting structures and spins come from semilocal functionals, and a hybrid too can misplace such a shell."], "on DD-RSH-CAM": ["Our DFT code then relaxed the perfect cell and eight of the defect's structures in DD-RSH-CAM, on the same lattice but without dispersion forces. The perfect cell's atoms moved by up to 0.02 Å, which gained 0.13 eV, and the defect's structures were given the same moves beforehand. The valence-band top and the gap of 1.32 eV are DD-RSH-CAM's by our DFT code for the crystal's own cell, whose atoms were relaxed likewise, but on a k-mesh and with its symmetry kept. That narrowed the gap by 0.13 eV. DD-RSH-CAM's share of exact exchange falls from 100% at short range to 8% at long range, which is the inverse of the crystal's electronic permittivity, and is half way between at 0.3 Å. Where a band edge is made of d levels whose shell isn't full, DD-RSH-CAM's gap can be far too wide: by 1 to 3 eV in the monoxides from MnO to NiO (Liu et al., 2020, J. Phys.: Condens. Matter 32, 015502). In our tests it is 0.7 eV too wide in TiO₂, whose shell is empty, and in LiCoO₂, whose cobalt has no moment, it is 6.5 eV where HSE06 gives 4.2.", "A carrier is widely spread in the hybrid. Such an electron's level is less sure, and for interstitial 3d metals in Si has come out too shallow.", "At each structure's end our DFT code searched for a lower electronic state, with the net spin free. The atoms were held in that search, so it can miss a state that is lower only once they have moved. At a charge of −3 the state that counts is that search's, with opposed moments and no net spin, and lies 3.48 eV below the state with no net spin from which the search began, which is part of its gain on relaxing.", "With r²SCAN+rVV10, VASP also relaxed the states that are stable or nearly so in a larger supercell, of 96 atoms whose images lie 12.7 Å apart, and corrected them likewise. That changed their energies by 0.00 eV at +2, +0.05 eV at +1, +0.16 eV at 0, −0.05 eV at −1 and +0.03 eV at −2. In that cell they and the perfect crystal were last relaxed with four k-points in place of one, which by itself changed their energies by up to 0.02 eV, except that a state with a trapped or a widely spread carrier kept one, and takes that change from a state without it. But at −2 the run with four can't be used, as it didn't finish, moved the far atoms too or brought one of the defect's levels into a band. So the energy there is less sure, and takes that change from the nearest charge that has its own. DD-RSH-CAM wasn't run in that cell, and its energies at those charges are given the same changes. A still larger cell might move a level by up to as much again, either way. Any other charge takes the change of the nearest one that was repeated.", "As the Fermi level rises through the gap, the defect's charge goes from +2 to +1, then 0. (+2/+1) lies 0.87 eV above the valence-band top and 0.45 eV below the conduction-band bottom. (+1/0) lies 1.18 eV above the valence-band top and 0.15 eV below the conduction-band bottom. No negative state was found to be stable in the gap.", "Counting from the valence-band top, the study from r²SCAN+rVV10's energies, in HSE06's gap of 1.4 eV, has (+2/+1) at 0.84 eV; (+1/0) at 1.29 eV; (0/−1) at 1.42 eV. That puts (+2/+1) 0.59 eV, (+1/0) 0.14 eV and (0/−1) 0.00 eV below HSE06's conduction-band bottom.", "At a charge of +2, with five unpaired electrons and 89% of the atoms' spin on one Mn, it has 6 S at 2.45 to 2.49 Å. At a charge of +1, with four unpaired electrons and 74% of the atoms' spin on one Mn, it has 6 S at 2.45 to 2.50 Å. At a charge of 0, with three unpaired electrons and 68% of the atoms' spin on one Mn, it has 6 S at 2.43 to 2.51 Å.", "In DD-RSH-CAM some of the charge is in a band at a charge of +3, so that state is left out.", "The defect's own relaxation in DD-RSH-CAM gained 0.03 eV at +2, 0.12 eV at +1, 0.09 eV at 0, 0.25 eV at −1, 0.76 eV at −2 and 3.50 eV at −3. At a charge of +1 and 0 a carrier has a wide orbital, which in so small a cell gains up to 0.17 eV too much by exchange with itself, so it may be bound that much less.", "The following capture's numbers are only for information, and aren't settled, since a carrier has a wide orbital, which so small a cell confines. At a charge of +1 the defect can capture a hole from the valence-band top, which frees 0.87 eV. The atoms then move, by 0.6 amu^½ Å in mass-weighted distance, and give 0.04 eV to phonons, so the emission peaks at 0.83 eV. They relax too little within the cell for the phonons' energy to be told from noise, but by a classical estimate the band is 0.11 eV wide at half its height at 300 K. As it came, that energy is 34 meV, for a Huang–Rhys factor of 1.3, which is only for information. The two states' parabolas cross 4.0 eV up, which is the classical barrier to capture without light. Any error in DD-RSH-CAM's gap passes into these energies.", "Each layer's mean position in its plane was held, since in a supercell one defect can make whole layers slide, as it couldn't in a large crystal. Where Mn has a partly filled d or f shell, its levels are less sure, since its starting structures and spins come from semilocal functionals, and a hybrid too can misplace such a shell."]}, "run_times": ["HSE06 single point, with a search for lower states, in our DFT code, 2 runs (48 to 49 atoms): 214 to 235 s each on 8 vCPUs (AMD EPYC, Intel Xeon).", "HSE06 relaxation, with a search for lower states, in our DFT code, 9 runs (48 to 49 atoms): 135 to 1,380 s each on 8 vCPUs (AMD EPYC, Intel Xeon).", "HSE06 band edges of the host in our DFT code, 2 runs (3 atoms): 19 to 21 s each on 16 vCPUs (Intel Xeon).", "HSE06 relaxation of the host's own cell in our DFT code (3 atoms): 12 s on 8 vCPUs (AMD EPYC).", "DD-RSH-CAM single point, with a search for lower states, in our DFT code, 2 runs (48 to 49 atoms): 552 to 827 s each on 8 vCPUs (Intel Xeon).", "DD-RSH-CAM relaxation, with a search for lower states, in our DFT code, 9 runs (48 to 49 atoms): 213 to 3,024 s each on 8 vCPUs (AMD EPYC, Intel Xeon).", "DD-RSH-CAM band edges of the host in our DFT code, 2 runs (3 atoms): 25 to 49 s each on 16 vCPUs (Intel Xeon).", "DD-RSH-CAM relaxation of the host's own cell in our DFT code (3 atoms): 15 s on 8 vCPUs (Intel Xeon).", "HSE06 single point of a reference in our DFT code (29 atoms): 716 s on 8 vCPUs (AMD EPYC).", "r²SCAN+rVV10 single point, with a search for lower states, in our DFT code, 5 runs (48 to 49 atoms): 71 to 114 s each on 8 vCPUs (AMD EPYC, Intel Xeon).", "r²SCAN+rVV10 single point of a reference in our DFT code (29 atoms): 79 s on 8 vCPUs (AMD EPYC)."]}